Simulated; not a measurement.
{"formula": "SiO2", "space_group": "P6_3/mmc", "property": "orbital make-up of the electronic states", "method": {"name": "r²SCAN, with Löwdin's projections of the states", "program": "our DFT code", "known_error": "In our tests on 61 crystals, our DFT code and VASP agreed within 0.05 eV on a centre and 1 point on a share nine times in ten, but another choice of orbitals often changes a share by 10 to 60% of itself, and typically moves a centre by 0.1 eV, or by 0.3 for an early metal's d and 0.7 for a metal's p."}, "notes": ["Our DFT code projects the states on free atoms' orbitals, made orthogonal by Löwdin's method, and our own script averages over energy, so counts and shares are approximate.", "A shell's centre is the mean energy of the middle 80% of its filled states, over all its element's atoms, and its marks are the means around their 10% and 90% points. Its count includes its share of the bonds, so a formally empty shell has one too.", "What a shell has below the lowest energy that is counted, as in the 2s bands of N, O and F, is left out, so its count can be short.", "Energies are from the valence-band top, and states are counted down to −12 eV. A shell may have gaps between its marks, so its centre is a mean and needn't be a level. Weight in a distant band can pull a mark far out, and the centre too.", "The shares of the highest filled and the lowest empty state are means over any states that are degenerate with them. Those within 0.3 eV can differ, since a flatter band nearby can outweigh that state.", "The remaining notes are on the crystal's structure and ground state.", "The gap in r²SCAN is typically 20 to 30% too narrow, by our tests."], "caution": "Some of these results are doubtful; see the notes after them.", "structure": {"cell": {"a": 5.234, "c": 8.541}, "sites": [["Si", "4f", "1/3", "2/3", 0.0624], ["O", "2c", "1/3", "2/3", 0.25], ["O", "6g", 0.5, 0, 0]], "relaxed_in": "r²SCAN", "starting_structure": "a calculated one from the Materials Project"}, "values": {"filled_shells": {"Si 3p": {"electrons_per_atom": 0.9, "centre_eV": -4.82, "lower_mark_eV": -7.2, "upper_mark_eV": -1.9}, "O 2p": {"electrons_per_atom": 5.2, "centre_eV": -2.89, "lower_mark_eV": -7.2, "upper_mark_eV": -0.5}}, "shares_within_0.3_eV_of_the_valence_band_top_percent": {"O 2p": 99, "the rest": 1}, "shares_within_0.3_eV_of_the_conduction_band_bottom_percent": {"Si 3p": 8, "O 2p": 1, "the rest": 91}, "shares_of_the_highest_filled_state_percent": {"O 2p": 100}, "shares_of_the_lowest_empty_state_percent": {"the rest": 100}}, "ground_state": {"method": "r²SCAN", "program": "our DFT code", "energy_above_hull_meV_per_atom": 24, "magnetic_order": "none"}, "notes_on_the_results": {"notes": ["The rest of the states lies in shells that aren't named, such as most elements' outer s, or in no orbital, as between the atoms. At the conduction-band bottom it is so large that the named shells are a poor description.", "The remaining notes are on the crystal's structure and ground state.", "The crystal lies 24 meV per atom above another structure of this formula, a measured one (COD 9005017) in space group P3_221."]}, "run_times": {"this_property": ["Our DFT code, r²SCAN single point with density of states (12 atoms, 108 k-points, 1,008-point k-mesh for the density of states): 6 s on 16 vCPUs (AMD EPYC)."]}}